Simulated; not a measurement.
{"formula": "LiTl", "space_group": "Pm-3m", "property": "Bader charges", "method": {"name": "r²SCAN, with Bader's analysis of the density", "program": "our DFT code", "known_error": "In our tests on over 100 crystals, our DFT code's and VASP's mean charges of an element differed by 0.01 e in the median, and by about 0.3 e at most, in perchlorates, where our DFT code's match a calculation with all the electrons."}, "notes": ["A Bader charge is not an oxidation state: in a salt it's usually smaller, and in an alloy it also counts how the atoms share the space.", "Our own script averages the atoms' charges, and gives any maximum of the density on a bond between two like atoms of a non-metal or metalloid to those atoms.", "Electrons between the atoms, as in an electride, count as an atom's unless the density has a maximum there.", "The values leave out spin–orbit coupling."], "structure": {"cell": {"a": 3.446}, "sites": [["Li", "1a", 0, 0, 0], ["Tl", "1b", 0.5, 0.5, 0.5]], "relaxed_in": "r²SCAN", "starting_structure": "a measured one from the Crystallography Open Database"}, "values": {"mean_charges_e": {"Li": 0.86, "Tl": -0.86}, "mean_basin_volumes_Å3": {"Li": 3.9, "Tl": 37.0}}, "ground_state": {"method": "r²SCAN", "program": "our DFT code", "energy_above_hull_meV_per_atom": 0, "magnetic_order": "none"}, "run_times": {"this_property": ["Our DFT code, r²SCAN single point with Bader charges (2 atoms, 5,324 k-points): 4 s on 4 vCPUs (AMD EPYC)."]}}